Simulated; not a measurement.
{"subject": "Diffusion of one W adatom at an A step (with a square microfacet) of Os(0001)", "series": ["Adatoms at an A step (with a square microfacet) of Os(0001), in which the adatom changes", "W adatoms at an A step (with a square microfacet) of metals' close-packed faces, in which the substrate's metal changes"], "substrate": "The cell has Os₁₀₈ and one adatom, in 8.19 × 19.40 Å at 90°, and is 24.6 Å high. It was cut from the hcp crystal (a = 2.731 Å in r²SCAN+rVV10, and r²SCAN+rVV10's c/a of 1.578), with close-packed rows along x, and its lowest 54 atoms are held. The slab is the vicinal (1 0 -1 8) face, whose straight steps have no kinks and lie only four or five rows apart. The clean slab was relaxed in each semilocal method, also from one random shake, which found nothing lower by over 0.02 eV. No other reconstruction was tried, whatever the real face does.", "method": {"r²SCAN+rVV10": "Plane-wave PAW in the DFT code, with a cutoff of 570 eV (the middle of a smooth one), 4 × 2 k-points shifted off Γ, Gaussian smearing of 0.15 eV extrapolated to zero, and a dipole correction. Spin is collinear, with a free moment. Each site and saddle is converged to 0.03 eV/Å on DFT's own forces, and each saddle's DFT curvature along its path is negative or nearly zero, unless a doubt says otherwise. Forces had an SCF tolerance of 1e-6 eV an atom, which is looser than the default. Each energy had the default, and the program's search for lower electronic states.", "PBEsol": "Converged in the same way at its own lattice constant (-0.1%), with a cutoff of 420 eV. Its points began at r²SCAN+rVV10's, and it had no search of its own for other sites or paths.", "RPBE": "Converged in the same way at its own lattice constant (+1.2%), with a cutoff of 420 eV. Its points began at r²SCAN+rVV10's, and it had no search of its own for other sites or paths.", "search": "The learned potential PET-MAD-S v1.6.0 and then PET-OMAD-S v1.0.0, corrected to this case's 38 r²SCAN+rVV10 points, proposed the structures. From 18 unlike places it found 8 sites and traced 5 paths between sites, and 2 exchanges with one surface atom, of which DFT followed the lowest if it came within about 0.6 eV of the hops. Every energy here is DFT's, but which sites a saddle joins, and the stability of each point in other directions, rest on that corrected potential.", "left_out": "The energies have no zero-point or thermal part, and no spin–orbit coupling. The cell is neutral, and the surface has no defects but those named."}, "known_errors": ["Against 5 measured barriers along steps, r²SCAN+rVV10's median error is 35% (0.27 eV), and against 10 measured Ehrlich–Schwoebel barriers it is 0.15 eV (120% of their mean size), with 0.68 eV the worst. PBEsol's are 39% and 136%, and RPBE's 30% and 98%. Always guessing the median measured value would err by 18% and 0.05 eV (44%), so both miss our marks. It was noticed afterwards that one measured descent probably counts from a trap at the step's brink. Counted so, r²SCAN+rVV10's median error falls to 0.10 eV (85%), which still misses. Real steps have kinks, at which descent can be easier. On flat faces, mostly of metals, r²SCAN+rVV10's barriers have a median error of 26% against 87 measurements, which misses our mark of 20%.", "Against 26 measured adsorption energies of metal atoms, nearly all on metals, r²SCAN+rVV10's median error is 26% (0.53 eV; always guessing the measured median gives 15%), and it binds too strongly in 21. That misses our mark of 10%.", "A harder search from other starts, begun on another potential, was made for 7 random cases of this sort (1 slower one had not ended, and may do worse). It changed none of 27 barriers by over 0.03 eV, and 1 more had a value in only one of the searches. Rearranged structures are only met by chance, and it met one over 0.1 eV below the usual search's lowest in none of those cases.", "In 4 random cases at steps, one more layer with a finer k-mesh and more vacuum changed barriers by a mean of 0.02 eV (4% of their mean size) and at most 0.05 eV, and adsorption energies by a mean of 0.01 eV (1% or less of their mean size) and at most 0.01 eV. It changed one case's Ehrlich–Schwoebel barriers by more, from +0.09 to -0.06 eV by a hop, and from -0.07 to -0.16 by exchange. Wider terraces weren't tried. "], "meanings": "An adsorption energy is from the clean slab and the free atom, and is negative where the atom binds. The terrace's hop runs along the step, between the first and second rows behind the edge's own. A barrier for descending counts from the lowest site at the brink, or from the terrace's if the brink has none. An Ehrlich–Schwoebel barrier is the descent's saddle less that of the terrace's hop. In an exchange the adatom takes the place of an atom of the edge, and pushes it out to the step's foot. Exchange on the terrace and along the foot isn't covered, though on some (100) faces it is the terrace's easier move.", "energies_eV": {"barrier for hopping on the terrace": {"r²SCAN+rVV10": 0.75, "PBEsol": 0.747, "RPBE": 0.718}, "barrier for hopping along the step's foot": {"r²SCAN+rVV10": 1.567, "PBEsol": 1.573, "RPBE": 1.465}, "barrier for descending by a hop": {"r²SCAN+rVV10": 1.291, "PBEsol": 1.435, "RPBE": 1.223}, "barrier for descending by exchange": {"r²SCAN+rVV10": 1.007, "PBEsol": 1.028, "RPBE": 0.985}, "adsorption energy at the step's foot": {"r²SCAN+rVV10": -8.438, "PBEsol": -9.189, "RPBE": -7.675}}, "agreement_between_methods": ["The barrier for hopping along the step's foot spans 0.108 eV among these 3 methods, or 7% of their mean size.", "The adsorption energy at the step's foot spans 1.514 eV among these 3 methods, or 18% of their mean size.", "Of descent by a hop and descent by exchange, descent by exchange is lower in r²SCAN+rVV10, PBEsol and RPBE.", "They agree on the sign of each energy that more than one of them gives."], "rates_per_second": {"about": "At 25, 100, 250 and 400 °C, for crossing one copy of that saddle from the site that its barrier counts from, by transition-state theory with no tunnelling or recrossing. Every method takes r²SCAN+rVV10's prefactors, which treat the adatom alone, on a held slab, as a quantum harmonic oscillator. The prefactors haven't been checked against measurements, and an error of 0.1 eV in a barrier changes a rate 49-fold at 25 °C and 5.6-fold at 400 °C.", "hopping on the terrace": {"prefactor": "2.6e12, 2.6e12, 2.6e12, 2.6e12 (from vibrations of 3.2, 3.2 and 6.2 THz at the site, and 4.0 and 6.0 THz across the saddle)", "r²SCAN+rVV10": "5.5e-1, 1.9e2, 1.5e5, 6.3e6", "PBEsol": "6.2e-1, 2.1e2, 1.7e5, 6.6e6", "RPBE": "1.9e0, 5.2e2, 3.1e5, 1.1e7", "fastest_over_slowest": "3.5, 2.7, 2, 1.7"}, "hopping along the step's foot": {"prefactor": "3.4e12, 3.4e12, 3.4e12, 3.4e12 (from vibrations of 3.0, 3.2 and 5.5 THz at the site, and 2.7 and 5.8 THz across the saddle)", "r²SCAN+rVV10": "1.1e-14, 2.3e-9, 2.7e-3, 6.3e0", "PBEsol": "8.8e-15, 1.9e-9, 2.4e-3, 5.7e0", "RPBE": "5.9e-13, 5.6e-8, 2.6e-2, 3.7e1", "fastest_over_slowest": "67, 29, 11, 6.4"}, "descending by a hop": {"prefactor": "3.5e12, 3.5e12, 3.4e12, 3.4e12 (from vibrations of 2.9, 3.4 and 6.2 THz at the site, and 3.2 and 5.6 THz across the saddle)", "r²SCAN+rVV10": "5.2e-10, 1.3e-5, 1.3e0, 7.4e2", "PBEsol": "1.9e-12, 1.4e-7, 5.2e-2, 6.2e1", "RPBE": "7.4e-9, 1.0e-4, 5.7e0, 2.4e3", "fastest_over_slowest": "3.8e3, 7.3e2, 1.1e2, 39"}, "descending by exchange": {"prefactor": "2.6e12, 2.6e12, 2.6e12, 2.6e12 (assumed to be that for hopping on the terrace, so these rates may be tenfold off or more)", "r²SCAN+rVV10": "2.5e-5, 6.5e-2, 5.2e2, 7.5e4", "PBEsol": "1.1e-5, 3.4e-2, 3.2e2, 5.2e4", "RPBE": "5.8e-5, 1.3e-1, 8.4e2, 1.1e5", "fastest_over_slowest": "5.3, 3.8, 2.6, 2.1"}}, "sites_and_saddles_in_r²SCAN+rVV10": {"terrace site": {"nearest_neighbours_A": "3 Os at 2.39", "distance_beyond_the_edge's_row_A": -2.99, "height_over_the_edge's_row_A": 1.82, "most_displaced_atom_of_the_slab": "Os, by 0.15 Å", "adatom's_Bader_charge_e": 0.53, "adatom's_Hirshfeld_moment_muB": 0.02, "cell's_moment_muB": 1.26, "change_in_the_work_function_eV": -0.51, "atoms_around_the_adatom_A": "W 0.00 0.00 0.00; Os -1.46 1.19 -1.47; Os 1.46 1.19 -1.47; Os 0.00 -1.27 -2.03; Os 0.00 3.38 -1.11; Os -2.76 -1.19 -2.10; Os 2.76 -1.19 -2.10; Os 0.00 0.84 -3.81"}, "saddle on the terrace": {"energy_over_the_terrace_site_eV": 0.75, "nearest_neighbours_A": "1 Os at 2.32, 1 Os at 2.33, 1 Os at 2.72", "distance_beyond_the_edge's_row_A": -3.48, "height_over_the_edge's_row_A": 1.8, "most_displaced_atom_of_the_slab": "Os, by 0.21 Å", "adatom's_Bader_charge_e": 0.51, "adatom's_Hirshfeld_moment_muB": 0.0, "cell's_moment_muB": 1.23, "change_in_the_work_function_eV": -0.48, "adatom's_rough_share_of_the_motion_along_the_path": 0.92, "atoms_around_the_adatom_A": "W 0.00 0.00 0.00; Os 0.92 -0.85 -1.95; Os -0.64 1.77 -1.37; Os -1.86 -0.72 -1.86; Os 2.20 1.62 -1.39; Os -0.51 -3.01 -2.50; Os -3.30 1.64 -1.45; Os 0.83 1.31 -3.67; Os 0.84 3.89 -0.99; Os 3.62 -0.71 -1.98"}, "site at the brink": {"energy_over_the_terrace_site_eV": -0.011, "nearest_neighbours_A": "2 Os at 2.37, 1 Os at 2.43", "distance_beyond_the_edge's_row_A": -0.55, "height_over_the_edge's_row_A": 1.78, "most_displaced_atom_of_the_slab": "Os, by 0.16 Å", "adatom's_Bader_charge_e": 0.48, "adatom's_Hirshfeld_moment_muB": 0.0, "cell's_moment_muB": 0.53, "change_in_the_work_function_eV": -0.44, "atoms_around_the_adatom_A": "W 0.00 0.00 0.00; Os 1.46 1.04 -1.55; Os -1.46 1.04 -1.55; Os 0.00 -1.33 -2.03; Os -2.75 -1.24 -2.09; Os 2.75 -1.24 -2.09; Os 0.00 0.76 -3.76"}, "saddle of the descent by a hop": {"energy_over_the_terrace_site_eV": 1.281, "nearest_neighbours_A": "2 Os at 2.34", "distance_beyond_the_edge's_row_A": 0.95, "height_over_the_edge's_row_A": 1.71, "most_displaced_atom_of_the_slab": "Os, by 0.08 Å", "adatom's_Bader_charge_e": 0.44, "adatom's_Hirshfeld_moment_muB": 1.28, "cell's_moment_muB": 1.53, "change_in_the_work_function_eV": -0.48, "adatom's_rough_share_of_the_motion_along_the_path": 0.98, "atoms_around_the_adatom_A": "W 0.00 0.00 0.00; Os -1.38 -0.53 -1.81; Os 1.38 -0.53 -1.81; Os 0.00 -2.72 -2.35; Os 1.37 1.62 -3.48; Os -1.37 1.62 -3.48; Os 0.00 -0.72 -4.04"}, "saddle of the descent by exchange": {"energy_over_the_terrace_site_eV": 0.997, "nearest_neighbours_A": "1 Os at 2.33, 1 Os at 2.45, 1 Os at 2.66, 1 Os at 2.67", "distance_beyond_the_edge's_row_A": -0.46, "height_over_the_edge's_row_A": 1.16, "most_displaced_atom_of_the_slab": "Os, by 1.54 Å, with its neighbours 1 W at 2.33, 2 Os at 2.44 Å", "adatom's_Bader_charge_e": 0.65, "adatom's_Hirshfeld_moment_muB": 0.09, "cell's_moment_muB": 0.17, "change_in_the_work_function_eV": -0.26, "adatom's_rough_share_of_the_motion_along_the_path": 0.35, "atoms_around_the_adatom_A": "W 0.00 0.00 0.00; Os -1.08 1.96 -0.64; Os 1.07 -1.58 -1.53; Os 2.36 0.73 -0.98; Os -1.66 -1.50 -1.46; Os -3.13 0.69 -0.97; Os 1.05 0.54 -3.18; Os -1.64 0.55 -3.11; Os -0.27 2.91 -2.74; Os -0.30 -1.77 -3.71"}, "site at the step's foot": {"nearest_neighbours_A": "2 Os at 2.46, 1 Os at 2.62, 1 Os at 2.63, 1 Os at 2.68", "distance_beyond_the_edge's_row_A": 2.3, "height_over_the_edge's_row_A": -0.07, "most_displaced_atom_of_the_slab": "Os, by 0.10 Å", "adatom's_Bader_charge_e": 0.7, "adatom's_Hirshfeld_moment_muB": 0.0, "cell's_moment_muB": 0.36, "change_in_the_work_function_eV": -0.17, "atoms_around_the_adatom_A": "W 0.00 0.00 0.00; Os 1.41 -0.12 -2.01; Os -1.41 -0.12 -2.01; Os 1.35 -2.21 -0.42; Os -1.35 -2.21 -0.42; Os 0.00 2.21 -1.52; Os 0.00 -2.45 -2.59; Os 2.75 2.18 -1.60; Os -2.75 2.18 -1.60; Os 0.00 1.12 -3.98"}, "saddle along the step's foot": {"energy_over_the_terrace_site_eV": -0.109, "nearest_neighbours_A": "1 Os at 2.31, 1 Os at 2.47, 1 Os at 2.67", "distance_beyond_the_edge's_row_A": 2.9, "height_over_the_edge's_row_A": -0.19, "most_displaced_atom_of_the_slab": "Os, by 0.14 Å", "adatom's_Bader_charge_e": 0.65, "adatom's_Hirshfeld_moment_muB": 0.0, "cell's_moment_muB": 0.38, "change_in_the_work_function_eV": -0.2, "adatom's_rough_share_of_the_motion_along_the_path": 0.92, "atoms_around_the_adatom_A": "W 0.00 0.00 0.00; Os 0.28 -0.77 -2.16; Os -1.16 1.58 -1.51; Os 1.62 1.51 -1.50; Os 0.24 -2.77 -0.44; Os -2.49 -0.72 -2.06; Os 3.00 -0.71 -2.08; Os -2.48 -2.85 -0.44; Os 0.24 3.90 -1.09; Os -1.11 -3.04 -2.61; Os 2.99 -2.87 -0.44"}}, "clean_surface": {"work_function_eV": {"r²SCAN+rVV10": 5.12, "PBEsol": 5.11, "RPBE": 4.85}}, "free_atom": {"moment_muB": {"r²SCAN+rVV10": 6.0, "PBEsol": 6.0, "RPBE": 6.0}, "note": "Each is that method's lowest state, while the real atom has 4 unpaired electrons (by ASE's table)."}, "run_times": ["r²SCAN+rVV10 relaxation of a bulk metal in the DFT code (2 atoms): 18 s on 8 vCPUs (AMD EPYC).", "r²SCAN+rVV10 relaxation of a clean slab (108 atoms): 120 s on one H100.", "search for sites and paths on the learned potential PET-MAD-S v1.6.0 (109 atoms): 323 s on 8 vCPUs (Intel Xeon).", "r²SCAN+rVV10 single points that steer the search in the DFT code, 6 runs (109 atoms): 39 to 70 s each on one H100.", "search for sites and paths on the learned potential PET-OMAD-S v1.0.0, corrected to the DFT points so far, 3 runs (109 atoms): 336 to 583 s each on 8 vCPUs (AMD EPYC, Intel Xeon).", "r²SCAN+rVV10 points that settle a minimum, and its search for lower states, in the DFT code, 3 runs (109 atoms): 126 to 162 s each on one H100.", "r²SCAN+rVV10 points that settle a saddle, and its search for lower states, in the DFT code, 4 runs (109 atoms): 187 to 640 s each on one H100.", "r²SCAN+rVV10 single point of a clean slab, with the search for lower states, in the DFT code (108 atoms): 113 s on one H100.", "r²SCAN+rVV10 states of a free atom in the DFT code (1 atoms): 43 s on 8 vCPUs (AMD EPYC).", "r²SCAN+rVV10 single points for the adatom's vibrations in the DFT code, 6 runs (109 atoms): 75 to 96 s each on one H100.", "PBEsol relaxation of a bulk metal in the DFT code (2 atoms): 9 s on 8 vCPUs (AMD EPYC).", "PBEsol relaxation of a clean slab, 2 runs (108 atoms): 11 to 28 s each on one H100.", "PBEsol single point of a clean slab, with the search for lower states, in the DFT code (108 atoms): 26 s on one H100.", "PBEsol states of a free atom in the DFT code (1 atoms): 13 s on 8 vCPUs (AMD EPYC).", "PBEsol points that settle a minimum, and its search for lower states, in the DFT code, 3 runs (109 atoms): 36 to 51 s each on one H100.", "PBEsol points that settle a saddle, and its search for lower states, in the DFT code, 4 runs (109 atoms): 55 to 187 s each on one H100.", "RPBE relaxation of a bulk metal in the DFT code (2 atoms): 9 s on 8 vCPUs (AMD EPYC).", "RPBE relaxation of a clean slab, 2 runs (108 atoms): 13 to 44 s each on one H100.", "RPBE single point of a clean slab, with the search for lower states, in the DFT code (108 atoms): 28 s on one H100.", "RPBE states of a free atom in the DFT code (1 atoms): 13 s on 8 vCPUs (AMD EPYC).", "RPBE points that settle a minimum, and its search for lower states, in the DFT code, 3 runs (109 atoms): 45 to 55 s each on one H100.", "RPBE points that settle a saddle, and its search for lower states, in the DFT code, 4 runs (109 atoms): 54 to 128 s each on one H100."]}